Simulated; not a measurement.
{"formula": "U5Mo10B24", "space_group": "Pmmn", "property": "electric field gradients and quadrupole couplings", "method": {"name": "r²SCAN", "program": "dft", "known_error": "In our tests on 74 crystals, none a known magnet or with a U, 83 quadrupole couplings lay typically 10% from the measured ones, but small ones can be far off, and in four salts with nearly degenerate d orbitals Fe's Mössbauer splittings were mostly 1.6 to 3 times too large."}, "notes": ["The gradients are for atoms at rest. Vzz is the tensor's principal value of largest size. A coupling is the size of eQVzz/h, for the isotope's tabulated quadrupole moment Q (Stone, IAEA, INDC(NDS)-0833, 2021). A site's number counts its element's sites in the structure's order.", "Spin–orbit coupling is left out, which can move the gradients at and beside U. In our tests it moved some heavy elements' by next to nothing, and Bi's in Bi₂Se₃ by over half.", "The gradients are those of the magnetic state, whose order, uneven filling of the orbitals or slight distortion can give a site a gradient or an asymmetry that the structure's symmetry forbids. Where it makes a site's atoms differ, the largest is given. An NQR line leaves out the hyperfine field of that order, which would split it.", "The remaining notes are on the crystal's structure and ground state.", "A partly filled 5f shell has several states in r²SCAN, and a calculation can end in one that is up to 0.1 eV per atom above the lowest, with another gap and another ranking of the magnetic orders. In our tests, r²SCAN's volumes for metals with moments on uranium ran from 4% too small to 7% too large.", "DFT can miss strong correlation in the 5f bands of uranium, so the real states at the Fermi level may be quite different.", "r²SCAN can give a metal moments that are too large, or that the real one lacks, and can choose the wrong order."], "caution": "Some of these results are doubtful; see the notes after them.", "structure": {"origin_choice": 2, "cell": {"a": 3.115, "b": 17.961, "c": 14.634}, "sites": [["U", "2a", 0.25, 0.25, 0.0188], ["U", "4e", 0.25, 0.5062, 0.8223], ["U", "4e", 0.25, 0.6363, 0.4761], ["Mo", "2b", 0.25, 0.75, 0.1584], ["Mo", "2b", 0.25, 0.75, 0.6571], ["Mo", "4e", 0.25, 0.0378, 0.3724], ["Mo", "4e", 0.25, 0.1627, 0.2238], ["Mo", "4e", 0.25, 0.1703, 0.7077], ["Mo", "4e", 0.25, 0.6061, 0.0349], ["B", "2a", 0.25, 0.25, 0.4572], ["B", "2a", 0.25, 0.25, 0.5796], ["B", "2b", 0.25, 0.75, 0.3595], ["B", "2b", 0.25, 0.75, 0.8344], ["B", "4e", 0.25, 0.0144, 0.5281], ["B", "4e", 0.25, 0.0206, 0.0208], ["B", "4e", 0.25, 0.0571, 0.6392], ["B", "4e", 0.25, 0.1055, 0.0847], ["B", "4e", 0.25, 0.1511, 0.863], ["B", "4e", 0.25, 0.1635, 0.3836], ["B", "4e", 0.25, 0.5734, 0.2978], ["B", "4e", 0.25, 0.6192, 0.19], ["B", "4e", 0.25, 0.6248, 0.6661], ["B", "4e", 0.25, 0.657, 0.891]], "relaxed_in": "r²SCAN", "starting_structure": "a measured one from the Crystallography Open Database"}, "values": {"sites": {"U1": {"Vzz_1e21_V_per_m2": null}, "U2": {"Vzz_1e21_V_per_m2": null}, "U3": {"Vzz_1e21_V_per_m2": null}, "Mo1": {"Vzz_1e21_V_per_m2": -1.55, "asymmetry": 0.16, "isotope": "95Mo", "quadrupole_coupling_size_MHz": 0.825, "highest_NQR_line_MHz": 0.246}, "Mo2": {"Vzz_1e21_V_per_m2": -8.31, "asymmetry": 0.33, "isotope": "95Mo", "quadrupole_coupling_size_MHz": 4.42, "highest_NQR_line_MHz": 1.3}, "Mo3": {"Vzz_1e21_V_per_m2": -5.99, "asymmetry": 0.05, "isotope": "95Mo", "quadrupole_coupling_size_MHz": 3.19, "highest_NQR_line_MHz": 0.956}, "Mo4": {"Vzz_1e21_V_per_m2": -4.51, "asymmetry": 0.06, "isotope": "95Mo", "quadrupole_coupling_size_MHz": 2.4, "highest_NQR_line_MHz": 0.72}, "Mo5": {"Vzz_1e21_V_per_m2": -5.6, "asymmetry": 0.76, "isotope": "95Mo", "quadrupole_coupling_size_MHz": 2.98, "highest_NQR_line_MHz": 0.819}, "Mo6": {"Vzz_1e21_V_per_m2": -4.5, "asymmetry": 0.11, "isotope": "95Mo", "quadrupole_coupling_size_MHz": 2.4, "highest_NQR_line_MHz": 0.717}, "B1": {"Vzz_1e21_V_per_m2": 0.25, "asymmetry": 0.24, "Vzz_axis": "along b", "isotope": "11B", "quadrupole_coupling_size_MHz": 0.248, "highest_NQR_line_MHz": 0.125}, "B2": {"Vzz_1e21_V_per_m2": 0.23, "asymmetry": 0.36, "Vzz_axis": "along c (towards a neighbouring B)", "isotope": "11B", "quadrupole_coupling_size_MHz": 0.225, "highest_NQR_line_MHz": 0.115}, "B3": {"Vzz_1e21_V_per_m2": 0.14, "asymmetry": 0.15, "Vzz_axis": "along c", "isotope": "11B", "quadrupole_coupling_size_MHz": 0.138, "highest_NQR_line_MHz": 0.069}, "B4": {"Vzz_1e21_V_per_m2": 0.34, "asymmetry": 0.7, "Vzz_axis": "along b", "isotope": "11B", "quadrupole_coupling_size_MHz": 0.331, "highest_NQR_line_MHz": 0.179}, "B5": {"Vzz_1e21_V_per_m2": 0.14, "asymmetry": 0.87, "Vzz_axis": "along a", "isotope": "11B", "quadrupole_coupling_size_MHz": 0.137, "highest_NQR_line_MHz": 0.076}, "B6": {"Vzz_1e21_V_per_m2": -0.33, "asymmetry": 0.45, "Vzz_axis": "along b", "isotope": "11B", "quadrupole_coupling_size_MHz": 0.323, "highest_NQR_line_MHz": 0.167}, "B7": {"Vzz_1e21_V_per_m2": -0.34, "asymmetry": 0.24, "Vzz_axis": "at 55° to its shortest bond (to B)", "isotope": "11B", "quadrupole_coupling_size_MHz": 0.334, "highest_NQR_line_MHz": 0.169}, "B8": {"Vzz_1e21_V_per_m2": -0.27, "asymmetry": 0.91, "Vzz_axis": "at 48° to its shortest bond (to B)", "isotope": "11B", "quadrupole_coupling_size_MHz": 0.261, "highest_NQR_line_MHz": 0.148}, "B9": {"Vzz_1e21_V_per_m2": -0.37, "asymmetry": 0.13, "Vzz_axis": "at 70° to its shortest bond (to B)", "isotope": "11B", "quadrupole_coupling_size_MHz": 0.367, "highest_NQR_line_MHz": 0.184}, "B10": {"Vzz_1e21_V_per_m2": -0.53, "asymmetry": 0.69, "Vzz_axis": "at 87° to its shortest bond (to B)", "isotope": "11B", "quadrupole_coupling_size_MHz": 0.518, "highest_NQR_line_MHz": 0.279}, "B11": {"Vzz_1e21_V_per_m2": -0.29, "asymmetry": 0.53, "Vzz_axis": "at 45° to its shortest bond (to B)", "isotope": "11B", "quadrupole_coupling_size_MHz": 0.281, "highest_NQR_line_MHz": 0.147}, "B12": {"Vzz_1e21_V_per_m2": -0.27, "asymmetry": 0.35, "Vzz_axis": "at 54° to its shortest bond (to B)", "isotope": "11B", "quadrupole_coupling_size_MHz": 0.26, "highest_NQR_line_MHz": 0.133}, "B13": {"Vzz_1e21_V_per_m2": -0.5, "asymmetry": 0.26, "Vzz_axis": "at 76° to its shortest bond (to B)", "isotope": "11B", "quadrupole_coupling_size_MHz": 0.495, "highest_NQR_line_MHz": 0.25}, "B14": {"Vzz_1e21_V_per_m2": -0.42, "asymmetry": 0.65, "Vzz_axis": "at 82° to its shortest bond (to B)", "isotope": "11B", "quadrupole_coupling_size_MHz": 0.409, "highest_NQR_line_MHz": 0.218}}}, "ground_state": {"method": "r²SCAN", "program": "dft", "energy_above_hull_meV_per_atom": 0, "magnetic_order": "antiferromagnetic"}, "notes_on_the_results": {"notes": ["In 10²¹ V/m², Vzz comes out as +36.9 (asymmetry 0.02) at U1, −13.5 (asymmetry 0.97) at U2 and −17.4 (asymmetry 0.31) at U3. That isn't given as a value, since the f shell may be partly filled, and this calculation can't be relied on for which of its orbitals are filled.", "By Löwdin's projections, B10's p orbital along the axis of Vzz holds 0.91 electrons, and the two across it 0.80 each on average; B13's p orbital along the axis of Vzz holds 0.90 electrons, and the two across it 0.81 each on average; B14's p orbital along the axis of Vzz holds 0.89 electrons, and the two across it 0.79 each on average. These counts move charge from anions to cations, so they compare only between sites with like neighbours, and to about 0.03 electron. In our tests an imbalance of under 0.2 electron followed the gradient poorly.", "At Mo1, Mo2, Mo3, Mo4, Mo5 and Mo6, a coarser mesh of k-points may change the gradient by up to a quarter, or by 0.04 × 10²¹ V/m² where it is small.", "Where the asymmetry is near 1, Vzz's sign and axis say little.", "The remaining notes are on the crystal's structure and ground state.", "The ground state's moments on uranium are the spins alone, without the orbital moments that spin–orbit coupling brings. The real moments on uranium, and their order, may be quite different, and in many such metals they vanish."]}, "run_times": {"this_property": ["r²SCAN single point with electric field gradients, 2 runs (78 atoms, spin-polarised): 22 min (144 k-points) and 23 min (84 k-points) on 16 vCPUs.", "r²SCAN single point (78 atoms, 132 k-points, spin-polarised): 43 min on 16 vCPUs (Intel Xeon).", "Together these used 23 vCPU-hours."]}}